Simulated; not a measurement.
{"formula": "GdNbO4", "space_group": "C2/c", "property": "Raman spectrum", "method": {"name": "harmonic modes at Γ, from force constants by displacements in r²SCAN, and Raman tensors by perturbation theory in PBEsol, with Placzek's formula for a powder's areas at 532 nm and 300 K, off resonance", "program": "The DFT code, with our own scripts for the modes, their symmetries and their areas", "known_error": "In our tests on 11 magnets with a gap, ten of them with a U, half of 62 measured Raman lines were met within 1.2%, and nine in ten within 3.8%."}, "notes": ["Strongest means of largest area. Widths aren't calculated, and a narrow line may stand taller.", "At third order the DFT code takes a magnet only in a GGA without a U, whose gap is usually far too narrow, and the response may then be several times too large. So the lines' areas, the permittivity and any longitudinal frequency are unsettled, and nothing that rests on them counts as a value.", "Scattering by magnons is left out.", "The remaining notes are on the crystal's structure and ground state.", "In a wide-gap oxide of Ti, V, Nb, Ta, Mo or W, the gap in r²SCAN is typically 0 to 15% below the measured edge of absorption, by our tests.", "r²SCAN can choose the wrong magnetic order, or give one to a crystal that really has none."], "caution": "Some of these results are doubtful; see the notes after them.", "values": {"lines_allowed_by_symmetry": 18, "strongest_line_cm-1": null, "strongest_line_percent_of_area": null, "strongest_line_efficiency_1e-9_per_cm_per_sr": null, "total_efficiency_1e-9_per_cm_per_sr": null, "lines": [{"frequency_cm-1": 116, "symmetry": "Bg", "area_percent_of_strongest": null, "kinetic_energy_and_motion": "Gd 78%, Nb 18%"}, {"frequency_cm-1": 117, "symmetry": "Ag", "area_percent_of_strongest": null, "kinetic_energy_and_motion": "Gd 43%, Nb 42%, O 15%"}, {"frequency_cm-1": 176, "symmetry": "Ag", "area_percent_of_strongest": null, "kinetic_energy_and_motion": "Gd 55%, O 23%, Nb 22%"}, {"frequency_cm-1": 235, "symmetry": "Ag", "area_percent_of_strongest": null, "kinetic_energy_and_motion": "O 96%; turns NbO₄ groups"}, {"frequency_cm-1": 324, "symmetry": "Ag", "area_percent_of_strongest": null, "kinetic_energy_and_motion": "O 99%; bends NbO₄ groups"}, {"frequency_cm-1": 332, "symmetry": "Ag", "area_percent_of_strongest": null, "kinetic_energy_and_motion": "O 86%; bends NbO₄ groups"}, {"frequency_cm-1": 412, "symmetry": "Bg", "area_percent_of_strongest": null, "kinetic_energy_and_motion": "O 97%; bends NbO₄ groups"}, {"frequency_cm-1": 449, "symmetry": "Ag", "area_percent_of_strongest": null, "kinetic_energy_and_motion": "O 99%; bends NbO₄ groups"}, {"frequency_cm-1": 689, "symmetry": "Bg", "area_percent_of_strongest": null, "kinetic_energy_and_motion": "O 84%, Nb 15%; stretches Nb–O antisymmetrically"}, {"frequency_cm-1": 807, "symmetry": "Ag", "area_percent_of_strongest": null, "kinetic_energy_and_motion": "O 96%; stretches Nb–O"}], "other_lines_cm-1": [125, 183, 215, 314, 366, 423, 648, 674], "optical_modes_by_where_symmetry_allows_them": {"Raman": "8Ag + 10Bg", "infrared": "7Au + 8Bu"}, "mean_electronic_permittivity_in_PBEsol": null}, "structure": {"cell": {"a": 7.151, "b": 11.12, "c": 5.127, "beta": 131.62}, "sites": [["Gd", "4e", 0, 0.1286, 0.25], ["Nb", "4e", 0, 0.6072, 0.25], ["O", "8f", 0.1571, 0.2909, 0.6611], ["O", "8f", 0.2444, 0.4674, 0.1968]], "relaxed_in": "r²SCAN", "starting_structure": "a calculated one from the Materials Project"}, "ground_state": {"method": "r²SCAN", "program": "dft", "energy_above_hull_meV_per_atom": 0, "magnetic_order": "antiferromagnetic"}, "notes_on_the_results": {"notes": ["Of the 18 lines, 10 are described in full.", "By the unsettled areas, the line of largest area, at 807 cm⁻¹ and of symmetry Ag, has an efficiency of 514 × 10⁻⁹ per cm and steradian, and 27% of the area of all the lines. Together, they have 1912 in the same unit.", "A separate calculation of its harmonic spectrum, by frozen waves, found no imaginary mode at its own wavevectors."]}, "run_times": {"this_property": ["r²SCAN finite-difference Γ-point phonons with their ground state (12 atoms, 60 k-points, spin-polarised): 4.9 min on 16 vCPUs (AMD EPYC).", "PBEsol single point, 3 runs (12 atoms, spin-polarised): from 12 s (60 k-points) to 48 s (256 k-points) on 4 vCPUs (AMD EPYC), summing to 72 s.", "PBEsol DFPT Raman tensors and χ⁽²⁾ with their ground state (12 atoms, 3×3×3 k-mesh, 4×4×4 k-mesh for the field's response in a reduced basis, spin-polarised): 6.2 min on 16 vCPUs (AMD EPYC).", "PBEsol single point with band energies, 2 runs (12 atoms, 256 k-points, spin-polarised): 25 s (bands at 110 k-points) and 45 s (bands at 10 k-points) on 16 vCPUs (AMD EPYC).", "Together these used 3.4 vCPU-hours."]}}